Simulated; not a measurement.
{"formula": "Lu(SeO3)F", "space_group": "P2_1/m", "property": "Seebeck coefficient against doping and temperature", "of": {"carriers": "holes"}, "method": {"name": "Boltzmann equation at a constant relaxation time, on HSE06's bands with spin–orbit coupling, as our own script fitted them to its levels and r²SCAN's", "program": "The DFT code and BoltzTraP2 26.3.1", "known_error": "In our only tests with gaps over 1 eV in r²SCAN, on three oxides and TiCoSb, whose gaps reach 2.2 eV, it fell short of all 14 measured coefficients, typically by a third."}, "notes": ["BoltzTraP2 interpolated the bands from 226 k-points that symmetry leaves distinct, and misses further points near the edges by about 1 meV.", "Each mass is that of one parabolic band with as many holes and the same conductivity or Seebeck coefficient.", "The values without an axis are for grains of all orientations side by side. In so low a symmetry the axes are the conductivity's principal ones, which are found anew at each doping and temperature.", "While one sign of carrier conducts, the coefficient depends on how the relaxation time changes with energy, and not on its length. The second set of values has scattering in proportion to the density of states, which in doped crystals missed measurements by more, nearly always falling short, and sometimes had the wrong sign.", "Doping only moves the Fermi level in the static crystal's bands, which is crude at 10²¹ per cm³. Phonon drag and polarons are left out, and whether the crystal can be so doped or so heated isn't calculated.", "The remaining notes are on the crystal's structure and ground state.", "The gap in r²SCAN is typically 20 to 30% too narrow, by our tests."], "caution": "Some of these results are doubtful; see the notes after them.", "values": {"net_doping_per_cm3": [1e+18, 1e+19, 1e+20, 1e+21], "seebeck_coefficient_microvolt_per_K": {"300 K": [686, 488, 291, 110], "600 K": [755, 557, 359, 164], "900 K": [791, 592, 394, 197]}, "seebeck_coefficient_with_scattering_by_density_of_states_microvolt_per_K": {"300 K": [655, 457, 261, 87], "600 K": [733, 534, 337, 151], "900 K": [784, 586, 388, 199]}, "seebeck_coefficient_by_axis_microvolt_per_K": {"best conducting": {"300 K": [688, 490, 294, 114], "600 K": [760, 562, 364, 170], "900 K": [797, 599, 400, 203]}, "second": {"300 K": [674, 476, 278, 87], "600 K": [727, 528, 330, 130], "900 K": [753, 555, 356, 156]}, "third": {"300 K": [692, 494, 296, 112], "600 K": [751, 553, 354, 155], "900 K": [775, 577, 378, 176]}}, "conductivity_over_relaxation_time_1e18_per_ohm_m_s": {"300 K": [0.012, 0.12, 1.2, 13], "600 K": [0.012, 0.12, 1.2, 12], "900 K": [0.012, 0.12, 1.2, 11]}, "conductivity_over_relaxation_time_by_axis_1e18_per_ohm_m_s": {"best conducting": {"300 K": [0.029, 0.29, 3.0, 31], "600 K": [0.03, 0.3, 3.0, 30], "900 K": [0.029, 0.29, 2.9, 29]}, "second": {"300 K": [0.006, 0.06, 0.6, 5.4], "600 K": [0.005, 0.05, 0.49, 4.3], "900 K": [0.0041, 0.041, 0.4, 3.6]}, "third": {"300 K": [0.0018, 0.018, 0.18, 1.9], "600 K": [0.0018, 0.018, 0.18, 1.7], "900 K": [0.0016, 0.016, 0.16, 1.5]}}, "fermi_level_below_the_valence_band_top_eV": {"300 K": [-0.15, -0.09, -0.02, 0.07], "600 K": [-0.34, -0.22, -0.1, 0.05], "900 K": [-0.55, -0.37, -0.19, 0.01]}, "conductivity_mass_in_electron_masses": {"300 K": [2.3, 2.3, 2.3, 2.2], "600 K": [2.3, 2.3, 2.3, 2.4], "900 K": [2.4, 2.4, 2.4, 2.5]}, "seebeck_mass_in_electron_masses": {"300 K": [4.5, 4.4, 4.4, 4.0], "600 K": [3.8, 3.8, 3.8, 3.5], "900 K": [3.3, 3.3, 3.3, 3.1]}, "highest_power_factor_over_relaxation_time_1e10_W_per_m_K2_s": {"300 K": 16, "600 K": 32, "900 K": 44}, "doping_at_that_power_factor_per_cm3": {"300 K": 6e+20, "600 K": 9e+20, "900 K": 1e+21}, "seebeck_coefficient_at_that_power_factor_microvolt_per_K": {"300 K": 146, "600 K": 170, "900 K": 197}, "gap_of_these_bands_eV": 5.4}, "structure": {"cell": {"a": 4.304, "b": 6.89, "c": 6.485, "beta": 95.08}, "sites": [["Lu", "2e", 0.0382, 0.25, 0.129], ["Se", "2e", 0.8181, 0.25, 0.6472], ["O", "2e", 0.0809, 0.25, 0.4732], ["O", "4f", 0.0499, 0.5725, 0.1796], ["F", "2e", 0.5372, 0.25, 0.1368]], "relaxed_in": "r²SCAN", "starting_structure": "a calculated one from the Materials Project"}, "ground_state": {"method": "r²SCAN", "program": "dft", "energy_above_hull_meV_per_atom": 2, "magnetic_order": "none"}, "notes_on_the_results": {"notes": ["The bands are r²SCAN's, corrected by a fit to HSE06's own levels at 41 k-points. Near the edges the fit misses a point that is left out of it by about 5 meV, on average.", "The bands have a gap of 5.40 eV, against a gap of 4.33 eV in r²SCAN with spin–orbit coupling.", "Within 0.3 eV of their top, the valence bands have maxima at the zone-boundary point k = (0.5, 0, 0) (one valley) and at the zone-boundary point k = (0.5, 0.5, 0) (one valley, 0.03 eV lower). Here k is in the reciprocal axes of the conventional cell. Valleys with a barrier of under 15 meV between them count as one.", "The highest power factor is sought among the dopings of 10¹⁷ to 10²¹ per cm³ that give the coefficient the carriers' own sign, and leave the Fermi level within 0.5 eV of the gap. At 900 K it is still rising at one of those limits."]}, "run_times": {"this_property": ["r²SCAN+SOC single point with band energies, 5 runs (12 atoms, 48 k-points): from 11 s (bands at 6 k-points) to 47 s (bands at 70 k-points) on 16 vCPUs (Intel Xeon), summing to 2.5 min.", "Gaussian-process model of a hybrid's correction to the bands, 3 runs: 1 to 2 s each on 4 vCPUs (AMD EPYC), summing to 4 s.", "HSE06+SOC single point with band energies, 2 runs (12 atoms, 24 k-points, light settings): 2.7 min (bands at 18 k-points) and 3.1 min (bands at 12 k-points) on 16 vCPUs (Intel Xeon).", "BoltzTraP2, band interpolation and Boltzmann transport (12 atoms, 7 bands, 226 irreducible k-points): 3 s on 4 vCPUs (AMD EPYC).", "BoltzTraP2, band interpolation and search for valleys (12 atoms, 7 bands, 226 irreducible k-points): 2 s on 4 vCPUs (AMD EPYC).", "Together these used 2.2 vCPU-hours."]}}